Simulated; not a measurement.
{"formula": "Rh2Pt6Zn", "space_group": "C2/m", "property": "plasma frequency and Fermi velocity", "method": {"name": "r²SCAN", "program": "The DFT code and BoltzTraP2 26.3.1", "known_error": "In our tests on 28 metals, its plasma frequencies missed the measured ones by 13% in the median and were mostly too high, most of all in the magnets Fe and FeSn, at 1.7 and 2.6 times the measured."}, "notes": ["BoltzTraP2 interpolated the bands from 10226 irreducible k-points. The sums over the Fermi surface are at 300 K, without spin–orbit coupling. The plasma frequency is Drude's, unscreened. All electrons are taken to have one mean free path λ, which isn't calculated. Correlations that make electrons heavier are left out.", "These are the figures of the magnetic order that is given, and can change much with that order.", "The remaining notes are on the crystal's structure and ground state.", "The magnetic orders were compared without spin–orbit coupling, which is strong on Rh, and can change which is lowest.", "r²SCAN can give a metal moments that are too large, or that the real one lacks, and can choose the wrong order."], "structure": {"cell": {"a": 8.717, "b": 3.884, "c": 8.273, "beta": 108.28}, "sites": [["Rh", "4i", 0.3343, 0, 0.7795], ["Pt", "4i", 0.0012, 0, 0.6763], ["Pt", "4i", 0.3322, 0, 0.1069], ["Pt", "4i", 0.3343, 0, 0.4457], ["Zn", "2a", 0, 0, 0]], "relaxed_in": "r²SCAN", "starting_structure": "a calculated one from the Alexandria database"}, "values": {"plasma_frequency_eV": 4.18, "rms_fermi_velocity_1e5_m_per_s": 3.05, "resistivity_times_mean_free_path_1e-16_ohm_m2": 9.86, "lowest_plasma_frequency_eV": 3.61, "highest_plasma_frequency_eV": 4.62, "resistivity_times_mean_free_path_along_best_axis_1e-16_ohm_m2": 8.47, "resistivity_times_mean_free_path_along_worst_axis_1e-16_ohm_m2": 12.8, "spin_polarisation_of_current_percent": 14}, "ground_state": {"method": "r²SCAN", "program": "dft", "energy_above_hull_meV_per_atom": 37, "magnetic_order": "ferromagnetic"}, "notes_on_the_results": {"notes": ["The plasma frequency is 4.62 eV at 2° from the normal to the ab plane, 4.24 along b and 3.61 at 2° from a, with a root mean square of 4.18.", "The resistivity times λ is 8.47 × 10⁻¹⁶ Ω m² at 2° from the normal to the ab plane, 9.28 along b and 12.8 at 2° from a, with a harmonic mean of 9.86.", "The mean plasma frequency is 3.15 eV for the majority spin and 2.74 eV for the minority spin, which add in squares. In these sums the two spins have 0.52 and 0.54 states per eV and atom, with root-mean-square velocities of 3.29 and 2.80 × 10⁵ m/s. With one relaxation time, the current's spin polarisation is 14%, in favour of the majority spin."]}, "run_times": {"this_property": ["r²SCAN single point with band energies, 35 runs (9 atoms, 784 k-points, spin-polarised): from 24 s (bands at 405 k-points) to 94 s (bands at 513 k-points) on 16 vCPUs, summing to 30 min.", "BoltzTraP2, band interpolation and Boltzmann transport, 3 runs (9 atoms): from 14 s (19 bands, 432 irreducible k-points) to 26 s (19 bands, 1,214 irreducible k-points) on 4 vCPUs (AMD EPYC), summing to 56 s.", "BoltzTraP2, band interpolation and Boltzmann transport, 2 runs (9 atoms, 19 bands): 48 s (3,588 irreducible k-points) and 4.9 min (10,226 irreducible k-points) on 32 vCPUs (Intel Xeon).", "Together these used 11 vCPU-hours."]}}